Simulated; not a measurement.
{"formula": "Ca2MgIr3", "space_group": "P6_3/mmc", "property": "electric field gradients and quadrupole couplings", "method": {"name": "r²SCAN", "program": "dft", "known_error": "These runs use the DFT code's usual PAW data, as the ground state did."}, "notes": ["The gradients are for atoms at rest. Vzz is the tensor's principal value of largest size. A coupling is the size of eQVzz/h, for the isotope's tabulated quadrupole moment Q (Stone, IAEA, INDC(NDS)-0833, 2021).", "Spin–orbit coupling is left out, which can move the gradients at and beside Ir. In our tests it moved some heavy elements' by next to nothing, and Bi's in Bi₂Se₃ by over half.", "The gradients are those of the magnetic state, whose order, uneven filling of the orbitals or slight distortion can give a site a gradient or an asymmetry that the structure's symmetry forbids. Where it makes a site's atoms differ, the largest is given. An NQR line leaves out the hyperfine field of that order, which would split it."], "caution": "Some of these results are doubtful; see the notes after them.", "values": {"sites": {"Ca": {"Vzz_1e21_V_per_m2": -0.49, "asymmetry": 0.0, "isotope": "43Ca", "quadrupole_coupling_size_MHz": 0.485, "highest_NQR_line_MHz": 0.104}, "Mg": {"Vzz_1e21_V_per_m2": -3.2, "asymmetry": 0.0, "isotope": "25Mg", "quadrupole_coupling_size_MHz": 15.4, "highest_NQR_line_MHz": 4.61}, "Ir": {"Vzz_1e21_V_per_m2": -24.6, "asymmetry": 0.54, "Vzz_axis": "at right angles to c", "isotope": "191Ir", "quadrupole_coupling_size_MHz": 486, "highest_NQR_line_MHz": 254}}}, "structure": {"cell": {"a": 5.468, "c": 8.57}, "sites": [["Ca", "4f", "1/3", "2/3", 0.0717], ["Mg", "2a", 0, 0, 0], ["Ir", "6h", 0.8277, 0.6554, 0.25]], "relaxed_in": "r²SCAN", "starting_structure": "a calculated one from the Open Quantum Materials Database"}, "ground_state": {"method": "r²SCAN", "program": "dft", "energy_above_hull_meV_per_atom": 29, "magnetic_order": "ferromagnetic", "kind_of_order_is_decided_in_this_method": false}, "notes_on_the_results": {"notes": ["By Löwdin's projections in the DFT code, Ir's d orbitals hold 8.23 electrons, and dxy + dx²−y² − (dxz + dyz)/2 − dz² is +0.31, with z along the axis of Vzz. These counts move charge from anions to cations, so they compare only between sites with like neighbours, and to about 0.03 electron. A positive imbalance makes Vzz more positive, but uneven p orbitals, which aren't counted, often outweigh it.", "The gradient at Ir is less sure than the known error says.", "At Ca and Mg, a coarser mesh of k-points may change the gradient by up to a quarter, or by 0.04 × 10²¹ V/m² where it is small.", "The remaining notes are on the crystal's structure and ground state.", "The magnetic order is undecided, since the lowest states are too close to rank with confidence. DFT often gives a metal weak moments that the real one lacks, so this one's may not be real.", "The moments vanish in a run with spin–orbit coupling, so the magnetic order that is given may exist only without it."]}, "run_times": {"this_property": ["r²SCAN single point with electric field gradients, 3 runs (12 atoms, 1,152 k-points, spin-polarised): 3.0 to 11 min each on 4 vCPUs (Intel Xeon), summing to 17 min.", "r²SCAN search for the lowest filling of the orbitals with electric field gradients (12 atoms, 1,152 k-points, spin-polarised): 7.5 min on 4 vCPUs (Intel Xeon).", "r²SCAN single point with electric field gradients on a coarser k-mesh as a check (12 atoms, 486 k-points, spin-polarised): 75 s on 4 vCPUs (Intel Xeon).", "r²SCAN single point (12 atoms, 486 k-points, spin-polarised): 25 s on 16 vCPUs (AMD EPYC).", "Together these used 1.8 vCPU-hours."]}}